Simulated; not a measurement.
{"formula": "CeZnGeO", "space_group": "P4/nmm", "property": "Bader charges", "method": {"name": "r²SCAN, with Bader's analysis of the density", "program": "our DFT code", "known_error": "In our tests on over 100 crystals, our DFT code's and VASP's mean charges of an element differed by 0.01 e in the median, and by about 0.3 e at most, in perchlorates, where our DFT code's match a calculation with all the electrons."}, "notes": ["A Bader charge is not an oxidation state: in a salt it's usually smaller, and in an alloy it also counts how the atoms share the space.", "Our own script averages the atoms' charges, and gives any maximum of the density on a bond between two like atoms of a non-metal or metalloid to those atoms.", "Electrons between the atoms, as in an electride, count as an atom's unless the density has a maximum there.", "The remaining notes are on the crystal's structure and ground state.", "r²SCAN leaves the 4f electron of trivalent Ce at the Fermi level, which can make an insulator a metal. A partly filled 4f shell has several states in r²SCAN, and a calculation can end in one that is up to 0.1 eV per atom above the lowest.", "r²SCAN can give a metal moments that are too large, or that the real one lacks, and can choose the wrong order."], "caution": "The crystal's structure or ground state is in some doubt; see the notes after the results.", "structure": {"origin_choice": 2, "cell": {"a": 3.985, "c": 8.784}, "sites": [["Ce", "2c", 0.25, 0.25, 0.3608], ["Zn", "2a", 0.75, 0.25, 0], ["Ge", "2c", 0.25, 0.25, 0.8194], ["O", "2b", 0.75, 0.25, 0.5]], "relaxed_in": "r²SCAN", "starting_structure": "a calculated one from the Alexandria database"}, "values": {"mean_charges_e": {"Ce": 2.0, "Zn": 0.17, "Ge": -0.89, "O": -1.28}, "mean_basin_volumes_Å3": {"Ce": 18.1, "Zn": 15.2, "Ge": 24.4, "O": 12.0}}, "ground_state": {"method": "r²SCAN", "program": "our DFT code", "energy_above_hull_meV_per_atom": 0, "magnetic_order": "antiferromagnetic"}, "notes_on_the_results": {"notes": ["The remaining notes are on the crystal's structure and ground state.", "One compound that might be among its lowest competing phases, Ce₁₆O₂₇ (from the Materials Project, space group P1, with 86 atoms in its primitive cell), went uncalculated, so the energy above the hull may be too low."]}, "run_times": {"this_property": ["Our DFT code, r²SCAN single point with Bader charges (8 atoms, 648 k-points, spin-polarised): 6.2 min on 4 vCPUs (Intel Xeon)."]}}